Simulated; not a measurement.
{"step": "star-C4* → CCC* + C*", "abbreviations": {"star-C4": "three bare carbon atoms around a fourth, C4"}, "face": "RuAl(100)", "about": "Part of a survey of atoms and small clusters of C, B, Si and P, some with N or O, which a precursor or co-reactant might leave in the thermal atomic layer deposition of RuAl on itself. The slab was cut from the crystal at rev-vdW-DF2's lattice (a = 2.993 Å), and is 8.8 Å thick, with its lowest 57% of atoms held and Al outermost. In rev-vdW-DF2 it had the lowest surface energy of 8 endings of 5 low-index faces that aren't polar, each in its smallest cell, at chemical potentials midway between those of the film's equilibria with its two neighbouring solids. In rev-vdW-DF2's tests of this slab with Cl, CO and an adatom, a finer k-mesh than the energies' moved an energy of adsorption by up to 0.02 eV (0.9%), a wider cell (where the site was the same) by 0.02 eV (0.9%), and more held layers by 0.02 eV (1.2%), where the percentages are of those energies' mean size.", "method": "Plane-wave PAW DFT in our DFT code. rev-vdW-DF2 made the structures and vibrations, from starts that learned potentials proposed, and r²SCAN+rVV10, optB88-vdW and RPBE are single points on those structures. optB88-vdW is close kin to rev-vdW-DF2, so their agreement shows little, and RPBE has no dispersion, so it binds large fragments too weakly. A star marks what is adsorbed. Each fragment is alone in its cell on a clean face, where a film that grows is crowded and rough. Energies are electronic, with no zero-point energy unless they say so. The slab is Al48Ru36, with its lowest 48 atoms held, in a cell of 1.07 nm² by 22.5 Å, with a dipole correction. Its k-mesh is 2×2 shifted for structures and 3×3 for energies, which are extrapolated from a Gaussian smearing of 0.2 eV. Each energy had a search for lower electronic states. rev-vdW-DF2's also tested for a magnet, and the other methods have spin only where it found one. Wavenumbers are with the slab held still, so by the reduced mass the stretch of a bond to one of its atoms is too low, by up to about half where that atom is much the lighter. Reactants and products are each at their lowest found, and apart, from runs that aren't among those timed here. Atoms count as bonded within 1.22 times the sum of their covalent radii plus 0.1 Å, and hollows of different stacking aren't told apart.", "search": "The learned potential PET-MAD began 18 scans and 40 guesses with the bonds half made, and refined the lowest, which it also tried at 24 other places. Another learned potential climbed from 32 copies of the lowest tops. DFT tried 3 of the lowest paths, and a lower one may exist. Moves between sites and conformers are taken to be faster than the step. One calculator jumped between all these structures, which is the likely cause of any warning on its trajectory's energy.", "known_errors": ["Against 15 barriers of small molecules on Ru, Rh, Ir and NiAl, derived from measurements (three are those of functionals that match molecular beams, one of them RPBE), the mean absolute error was 0.41 eV (46% of the mean size) in rev-vdW-DF2, 0.50 (55%) in r²SCAN+rVV10, 0.35 (39%) in optB88-vdW and 0.16 (18%) in RPBE. On average rev-vdW-DF2 put the 7 from the gas 0.56 eV (77%) too low, the 5 splittings on the surface 0.29 eV (31%) too low and the 3 recombinations 0.28 eV (22%) too high. In rev-vdW-DF2, 29 differences between them of over 0.2 eV (0.87 on average) were 58% off, and 86% had the right sign. So rev-vdW-DF2 missed our pass mark (0.2 eV and 25%, with differences under 50% off and 85% right in sign). RPBE met it. Trends between faces are barely tested. No measured case had a halogen, a precursor or a large ligand, or was on Mo or a silicide.", "No measured case had B, Si, P, a bare cluster or a C–C scission, and the error in an energy of formation grows with each atom.", "A random 162 steps were searched again on PET-MAD alone, about three times as hard and from another seed. In rev-vdW-DF2 its top was over 0.1 eV lower (about 14% of a typical barrier) in 24, and that much higher in 11. Only 10 of the lower ones were converged saddles that lead to the products, and those were at most 0.5 eV lower.", "As a test of the program alone, VASP made r²SCAN+rVV10 single points on the same structures for 1099 steps of smaller fragments without spin. Its barriers differed from our DFT code's by a mean 0.004 eV (0.6% of their mean size), and by at most 0.03."], "outcome": "The top is a saddle that was converged on DFT's forces, with a negative curvature along its mode. DFT relaxations from its two sides gave the structures before and after it. Those could stop at 0.05 eV/Å, so either may be a shelf and no true minimum.", "top_above_the_reactants_eV": {"rev-vdW-DF2": 0.37, "r²SCAN+rVV10": 0.37, "optB88-vdW": 0.36, "RPBE": 0.19, "range": "0.18 eV, 56% of their mean size (0.01 eV without RPBE)"}, "reaction_energy_eV": {"rev-vdW-DF2": -1.18, "r²SCAN+rVV10": -1.04, "optB88-vdW": -1.39, "RPBE": -1.76, "range": "0.72 eV, 54% of their mean size (0.35 eV without RPBE)", "signs": "agree"}, "rates": {"about": "By transition-state theory, at kT/h over the highest in free energy of the top and the two sides, with no tunnelling, diffusion or count of equivalent paths. Where two fragments meet, a constant is per site, and is to be multiplied by both coverages. The adsorbate's atoms vibrate harmonically on a rigid slab, with imaginary modes and those under 50 cm⁻¹ raised to that, which understates the entropy of what is loosely bound.", "°C": [200, 300, 400], "forward": {"rev-vdW-DF2_zero_point_change_to_the_top_eV": -0.06, "rev-vdW-DF2_prefactor_over_the_top_at_300_°C_per_s": "1.1e+13", "log10_rate_constant_per_s": {"rev-vdW-DF2": [9.7, 10.4, 10.8], "r²SCAN+rVV10": [9.7, 10.3, 10.8], "optB88-vdW": [9.7, 10.4, 10.8], "RPBE": [11.6, 11.9, 12.1], "range": [1.9, 1.6, 1.3], "range_without_RPBE": [0.0, 0.1, 0.0]}}, "backward": {"rev-vdW-DF2_zero_point_change_to_the_top_eV": -0.02, "rev-vdW-DF2_prefactor_over_the_top_at_300_°C_per_s": "2.3e+12", "log10_rate_constant_per_s": {"rev-vdW-DF2": [-3.9, -1.1, 0.9], "r²SCAN+rVV10": [-2.5, 0.1, 1.9], "optB88-vdW": [-6.1, -2.9, -0.6], "RPBE": [-8.3, -4.7, -2.1], "range": [5.8, 4.8, 4.0], "range_without_RPBE": [3.6, 3.0, 2.5]}}}, "in_rev-vdW-DF2": {"apart": {"star-C4*": "C to 2 Al and 2 Ru (×2); C to 2 Al and 1 Ru (×2)", "C*": "C to 4 Al and 1 Ru", "CCC*": "C to 2 Al (×3)"}, "along_the_path": {"before": {"eV_against_the_top_on_the_structures_mesh": -0.33, "parting_C2–C4_Å": 1.5, "bonded": "C to 2 Al and 2 Ru (×2); C to 2 Al and 1 Ru (×2)"}, "top": {"eV_against_the_top_on_the_structures_mesh": 0.0, "parting_C2–C4_Å": 1.92, "bonded": "C to 2 Al and 2 Ru; C to 2 Al and 1 Ru (×2); C to 4 Al and 1 Ru"}, "after": {"eV_against_the_top_on_the_structures_mesh": -1.44, "parting_C2–C4_Å": 3.29, "bonded": "C to 2 Al and 2 Ru; C to 2 Al and 1 Ru (×2); C to 4 Al and 1 Ru"}}, "at_the_top": {"bonds_to_the_slab_Å": {"C1–Al(s)": [1.9, 1.98], "C1–Ru(s)": [2.21, 2.22], "C2–Al(s)": [2.13, 2.28], "C2–Ru(s)": [2.26], "C3–Al(s)": [1.96, 1.96], "C3–Ru(s)": [2.44], "C4–Al(s)": [1.97, 2.08, 2.35, 2.43], "C4–Ru(s)": [2.25]}, "own_bonds_Å": {"C1–C2": 1.45, "C2–C3": 1.41, "C2–C4": 1.92}, "bader_charge_e": -4.71, "bader_charges_e": {"C1": -1.33, "C2": -0.31, "C3": -1.24, "C4": -1.82}, "work_function_eV": {"clean": 3.36, "with_it": 3.98}, "d_band_centre_of_the_bonded_atoms_when_clean_eV": -1.24, "largest_move_of_a_slab_atom_Å": 0.61, "wavenumbers_cm-1": "249i 302 342 365 394 412 500 565 653 718 997 1216", "structure_Å": "C1 0.00 0.00 0.55; C2 0.59 -1.25 0.99; C3 1.99 -1.40 1.07; C4 -0.36 -2.92 0.84; Ru(s) -1.24 0.81 -1.10; Ru(s) 1.19 -0.78 -1.15; Al(s) -1.41 -1.35 0.26; Al(s) 0.95 1.60 0.22; Al(s) 1.63 -3.15 0.26; Al(s) 3.32 -0.26 0.19; Ru(s) -0.44 -3.16 -1.39; Al(s) -2.44 -3.67 0.08; Al(s) -0.06 -5.20 0.06"}}, "run_times": ["a search for a fragment's poses with the learned potential PET-MAD (88 atoms): 329 s on 16 vCPUs (Intel Xeon).", "a search for a step's saddles with the learned potential PET-MAD (88 atoms): 1,058 s on 16 vCPUs (AMD EPYC).", "rev-vdW-DF2 search for a saddle and its ends in our DFT code, with the learned potential PET-MAD choosing the steps, 2 runs (88 atoms): 521 to 621 s each on 16 vCPUs (AMD EPYC, Intel Xeon).", "rev-vdW-DF2 relaxation of a slab in our DFT code (84 atoms): 28 s on 16 vCPUs (AMD EPYC).", "rev-vdW-DF2 single point on a slab in our DFT code, with a search for lower electronic states, 3 runs (84 to 88 atoms): 15 to 360 s each on 16 vCPUs (AMD EPYC, Intel Xeon).", "r²SCAN+rVV10 single point on a slab in our DFT code, with a search for lower electronic states, 2 runs (84 to 88 atoms): 124 to 132 s each on 16 vCPUs (AMD EPYC).", "optB88-vdW single point on a slab in our DFT code, with a search for lower electronic states, 2 runs (84 to 88 atoms): 25 to 39 s each on 16 vCPUs (AMD EPYC).", "RPBE single point on a slab in our DFT code, with a search for lower electronic states, 2 runs (84 to 88 atoms): 26 to 106 s each on 16 vCPUs (AMD EPYC, Intel Xeon).", "searches for saddles and their ends with a learned potential, and not DFT (88 atoms): 25 s on one shared H100.", "rev-vdW-DF2 force constants of an adsorbate by finite differences in our DFT code (88 atoms): 347 s on 16 vCPUs (AMD EPYC)."]}